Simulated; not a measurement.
{"formula": "Hf6TaIn5", "space_group": "Cmmm", "property": "electric field gradients and quadrupole couplings", "method": {"name": "r²SCAN", "program": "dft", "known_error": "In our tests on 74 crystals, 83 quadrupole couplings of various elements lay typically 10% from the measured ones, and within 25% four times in five, though small ones can be far off."}, "notes": ["The gradients are for atoms at rest. Vzz is the tensor's principal value of largest size. A coupling is the size of eQVzz/h, for the isotope's tabulated quadrupole moment Q (Stone, IAEA, INDC(NDS)-0833, 2021). A site's number counts its element's sites in the structure's order.", "Spin–orbit coupling is left out, which can move the gradients at and beside Hf, Ta and In. In our tests it moved some heavy elements' by next to nothing, and Bi's in Bi₂Se₃ by over half."], "caution": "Some of these results are doubtful; see the notes after them.", "values": {"sites": {"Hf1": {"Vzz_1e21_V_per_m2": -18.8, "asymmetry": 0.51, "isotope": "177Hf", "quadrupole_coupling_size_MHz": 1533, "highest_NQR_line_MHz": 320}, "Hf2": {"Vzz_1e21_V_per_m2": 13.6, "asymmetry": 0.82, "isotope": "177Hf", "quadrupole_coupling_size_MHz": 1109, "highest_NQR_line_MHz": 220}, "Ta": {"Vzz_1e21_V_per_m2": 13.4, "asymmetry": 0.07, "isotope": "181Ta", "quadrupole_coupling_size_MHz": 1028, "highest_NQR_line_MHz": 220}, "In1": {"Vzz_1e21_V_per_m2": -10.4, "asymmetry": 0.31, "Vzz_axis": "along c", "isotope": "115In", "quadrupole_coupling_size_MHz": 195, "highest_NQR_line_MHz": 32.2}, "In2": {"Vzz_1e21_V_per_m2": -6.43, "asymmetry": 0.5, "Vzz_axis": "along c", "isotope": "115In", "quadrupole_coupling_size_MHz": 120, "highest_NQR_line_MHz": 19.6}, "In3": {"Vzz_1e21_V_per_m2": -11.7, "asymmetry": 0.18, "Vzz_axis": "along c", "isotope": "115In", "quadrupole_coupling_size_MHz": 219, "highest_NQR_line_MHz": 36.4}}}, "structure": {"cell": {"a": 4.406, "b": 13.556, "c": 8.505}, "sites": [["Hf", "4k", 0, 0, 0.2392], ["Hf", "8n", 0, 0.3355, 0.2414], ["Ta", "2b", 0.5, 0, 0], ["In", "2c", 0.5, 0, 0.5], ["In", "4i", 0, 0.162, 0], ["In", "4j", 0, 0.168, 0.5]], "relaxed_in": "r²SCAN", "starting_structure": "a calculated one from the Alexandria database"}, "ground_state": {"method": "r²SCAN", "program": "dft", "energy_above_hull_meV_per_atom": 28, "magnetic_order": "none"}, "notes_on_the_results": {"notes": ["By Löwdin's projections, In1's p orbital along the axis of Vzz holds 0.93 electrons, and the two across it 0.73 each on average; In2's p orbital along the axis of Vzz holds 0.91 electrons, and the two across it 0.80 each on average; In3's p orbital along the axis of Vzz holds 0.93 electrons, and the two across it 0.74 each on average. These counts move charge from anions to cations, so they compare only between sites with like neighbours, and to about 0.03 electron. In our tests an imbalance of under 0.2 electron followed the gradient poorly.", "At Hf1, Hf2 and Ta, a coarser mesh of k-points may change the gradient by up to a quarter, or by 0.04 × 10²¹ V/m² where it is small.", "Where the asymmetry is near 1, Vzz's sign and axis say little."]}, "run_times": {"this_property": ["r²SCAN single point with electric field gradients, 2 runs (12 atoms): 13 s (400 k-points) and 18 s (750 k-points) on 16 vCPUs (AMD EPYC).", "r²SCAN single point (12 atoms, 400 k-points): 40 s on 16 vCPUs (Intel Xeon).", "Together these used 19 vCPU-minutes."]}}